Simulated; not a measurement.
{"formula": "ScAl7N8", "space_group": "Cm", "property": "a dopant's or impurity's charge states, levels and formation energy", "of": {"defect": "Ge on Sc's site"}, "series": ["Guests on Sc's site in ScAl7N8 (Cm)", "Ge on Sc's site in different crystals"], "results": {"r²SCAN": {"method": {"name": "r²SCAN supercell at one k-point, searched from several starting structures in PBEsol, corrected for its size, and set against HSE06's band edges, with the energies of the states that are stable or nearly so from a larger supercell of 128 atoms", "program": "VASP 6.6.1 for the supercells and the alignment of the band edges, and our DFT code for the host's permittivities, gap in HSE06 and competing phases, with our own scripts for the search, the relaxations and the size correction", "known_error": "As it's run here, 16 levels of single donors were 0.12 eV from measured ones on average, or 39% of their mean depth. It gave no value for 4 more, which may be the harder ones. The tests of the method as it's run here weren't blind: the calculation, and our rules for which values count, were refined after results on those cases had been seen, though nothing was fitted to them. With earlier builds and no larger supercell, a blind test missed our pass mark on 20 donors, whose depths were 0.15 eV from measured ones on average (75% of the mean depth). Formation energies were checked only for 8 interstitial 3d metals in Si, and were 0.43 eV (16%) from measured ones on average, and mostly too low.", "formation_energies": "They are VASP's, all raised by 0.02 eV, which is our DFT code's difference from it on single points at a charge of +1, each with its own elements. That is because VASP's PAW files here are lighter."}, "values": {"host_band_gap_in_HSE06_eV": 5.35, "stable_charges": null, "transition_levels": [{"charges": "+1/0", "above_valence_band_eV": null, "below_conduction_band_eV": null}, {"charges": "0/-1", "above_valence_band_eV": null, "below_conduction_band_eV": null}], "formation_energy_with_fermi_level_at_valence_band_top_eV": {"+1": -3.65, "0": null, "-1": 6.28}, "formation_energy_with_fermi_level_in_mid_gap_eV": -0.98, "growth_for_these_energies": {"favours_the_defect": "most", "chemical_potentials_from_elements_at_0_K_eV": {"Ge": 0.0, "Sc": -3.33}, "in_equilibrium_with": ["the phases into which the crystal would decompose, in its place", "elemental Ge", "N₂ gas at 1000 K and 1 bar", "solid ScN from the Materials Project"]}, "unpaired_electrons": {"+1": 0, "0": 1, "-1": 0}}, "bader_charges": {"method": "Bader's partition of r²SCAN's density in our DFT code, on VASP's structures and spins, in units of e. They are usually much smaller than formal charges.", "by_the_cell's_charge": {"+1": {"guest": 2.07, "atom_that_it_replaces": 1.87, "nearest_neighbours": [{"element": "N", "count": 4, "mean_charge": -2.21, "in_the_perfect_crystal": -2.34}]}, "−1": {"guest": 1.0, "atom_that_it_replaces": 1.87, "nearest_neighbours": [{"element": "N", "count": 3, "mean_charge": -2.27, "in_the_perfect_crystal": -2.34}]}}}, "second_code": {"method": "Our DFT code repeated the stable states in r²SCAN as single points on VASP's structures and spins, with its own PAW files and its own energies of the elements. It then searched each for a lower electronic state, with the spin free and the atoms held. The structures, the band edges, any change in a larger supercell and any hydrogen-like estimate are taken from the first calculation, so those aren't checked. For a localised carrier only the closed shell at its structure was repeated, since its energy is taken from that.", "formation_energy_from_the_elements_in_mid_gap": {"VASP_eV": 2.33, "dft_eV": 2.35, "difference_as_percent": 0.9}, "search_by_charge": {"+1": "It found no state more than 0.05 eV lower.", "−1": "It found no state more than 0.05 eV lower."}}}, "HSE06": {"method": {"name": "HSE06 supercell at one k-point, with the atoms relaxed from where r²SCAN left them after a search in PBEsol, and corrected for its size, with r²SCAN's changes of energy in a larger supercell of 128 atoms", "program": "Our DFT code, after the semilocal runs in VASP 6.6.1, with our own scripts for the search, the relaxations and the size correction", "known_error": "As it's run here, 19 levels of single donors were 0.10 eV from measured ones on average, or 32% of their mean depth. It gave no value for 1 more, which may be the harder ones. The tests of the method as it's run here weren't blind: the calculation, and our rules for which values count, were refined after results on those cases had been seen, though nothing was fitted to them. With an earlier build of VASP, no larger supercell and the atoms held, a blind test missed our pass mark on 20 donors, whose depths were 0.13 eV from measured ones on average (59% of the mean depth)."}, "values": {"host_band_gap_eV": 5.35, "stable_charges": null, "transition_levels": [{"charges": "+1/-1", "above_valence_band_eV": null, "below_conduction_band_eV": null}]}}, "DD-RSH-CAM": {"method": {"name": "DD-RSH-CAM supercell at one k-point, with the atoms relaxed from where r²SCAN left them after a search in PBEsol, and corrected for its size, with r²SCAN's changes of energy in a larger supercell of 128 atoms", "program": "Our DFT code, after the semilocal runs in VASP 6.6.1, with our own scripts for the search, the relaxations and the size correction", "known_error": "As it's run here, 20 levels of single donors were 0.15 eV from measured ones on average, or 50% of their mean depth, and mostly too deep. The tests of the method as it's run here weren't blind: the calculation, and our rules for which values count, were refined after results on those cases had been seen, though nothing was fitted to them. With an earlier build of VASP, no larger supercell and the atoms held, a blind test missed our pass mark on 17 donors, whose depths were 0.19 eV from measured ones on average (79% of the mean depth)."}, "values": {"host_band_gap_eV": 6.0, "stable_charges": null, "transition_levels": [{"charges": "+1/-1", "above_valence_band_eV": null, "below_conduction_band_eV": null}]}}}, "agreement": "No functional gave this defect settled charges or levels, so there are none to compare.", "formation_energy_from_the_elements_in_mid_gap": {"about": "The guest comes from its element at 0 K, and any atom that it replaces returns to its own, so no compound limits their chemical potentials. The Fermi level is in the middle of HSE06's gap, and each method has its own lowest charge there. The elements have r²SCAN's structures and magnetic orders in each method, but for weak moments and moves worth under 0.05 eV, and any change that r²SCAN found in a larger supercell is added in each. Unless it's noted otherwise, the r²SCAN and rev-vdW-DF2 values are VASP's, shifted by our DFT code's difference from it on single points in r²SCAN. The HSE06 value comes from the same code and supercells as its levels, with no dispersion forces. The rev-vdW-DF2 value comes from single points in VASP on r²SCAN's structures and spins, at each charge within 0.5 eV of the lowest in r²SCAN. HSE06's and rev-vdW-DF2's formation energies haven't been checked against measurements. HSE06's value rests on elemental Sc, and a hybrid is poorly suited to a metal with partly filled d bands.", "r²SCAN": {"program": "VASP, shifted towards our DFT code", "charge": 1, "energy_eV": 2.35}, "HSE06": {"program": "our DFT code", "charge": 1, "energy_eV": 2.35, "by_charge_with_fermi_level_at_valence_band_top_eV": {"+1": -0.32}}, "rev-vdW-DF2": {"program": "VASP, shifted towards our DFT code", "charge": 1, "energy_eV": 2.37}, "agreement": {"on_the_sign": "they agree", "spread_eV": 0.02, "spread_as_percent_of_the_mean_size": 1}}, "explaining_quantities": {"about": "These are for the first supercell, and the charges that came out stable, except those whose energy is only an estimate. Each functional relaxes from the last one's structure, and stops once it's predicted to gain under 8 meV more (16 in r²SCAN, after its first step), so distances may be a few hundredths of an Å off its own minimum, or still the last one's. One k-point can split bonds that should be equal, by as much as 6% for a soft centre in a narrow gap, and so a splitting of that size doesn't show a real distortion. A guest's move off its site may be false too. Orbitals are Kohn–Sham ones at the supercell's one k-point, which misses the band edges, and count from that functional's own valence-band top with no correction for the cell's charge, so they aren't transition levels. The nearest atoms needn't all be bonded.", "host_band_edges_on_r²SCAN's_structure_with_the_mean_potentials_aligned": {"r²SCAN": {"valence_band_top_eV": 0.0, "conduction_band_bottom_eV": 4.67}, "HSE06": {"valence_band_top_eV": -0.62, "conduction_band_bottom_eV": 4.72}}, "host_static_permittivity_in_r²SCAN_principal_values": [8.4, 8.5, 10.1], "r²SCAN": {"moments_and_shares": "within VASP's atomic spheres", "nearest_atoms_of_the_replaced_atom_Å": {"N": [2.03, 2.03, 2.04, 2.07]}, "by_charge": {"+1": {"is_settled": false, "nearest_atoms_Å": {"N": [1.87, 1.87, 1.87, 1.89]}, "guest_off_its_site_Å": 0.05, "largest_move_of_a_host_atom_Å": 0.18, "the_cell's_moment_μB": 0, "highest_filled_orbital": {"eV": -0.03, "percent_on_the_guest": 0}, "lowest_empty_orbital": {"eV": 5.12, "percent_on_the_guest": 6}}, "0": {"is_settled": false, "nearest_atoms_Å": {"N": [1.97, 1.98, 1.98, 2.02]}, "guest_off_its_site_Å": 0.23, "largest_move_of_a_host_atom_Å": 0.27, "percent_of_the_trapped_carrier_on_the_guest": 32}, "-1": {"is_settled": false, "nearest_atoms_Å": {"N": [1.98, 1.99, 2.0, 2.75]}, "guest_off_its_site_Å": 0.08, "largest_move_of_a_host_atom_Å": 0.76, "the_cell's_moment_μB": 0, "highest_filled_orbital": {"eV": 2.84, "percent_on_the_guest": 36}, "lowest_empty_orbital": {"eV": 5.17, "percent_on_the_guest": 2}}}}, "HSE06": {"moments_and_shares": "Hirshfeld's and Voronoi's, in our DFT code", "nearest_atoms_of_the_replaced_atom_Å": {"N": [2.02, 2.02, 2.03, 2.07]}, "by_charge": {"+1": {"is_settled": false, "nearest_atoms_Å": {"N": [1.86, 1.86, 1.86, 1.88]}, "guest_off_its_site_Å": 0.05, "largest_move_of_a_host_atom_Å": 0.19, "the_cell's_moment_μB": 0, "highest_filled_orbital": {"eV": -0.05, "percent_on_the_guest": 0}, "lowest_empty_orbital": {"eV": 6.01, "percent_on_the_guest": 4}}, "-1": {"is_settled": false, "nearest_atoms_Å": {"N": [1.97, 1.97, 1.98, 2.77]}, "guest_off_its_site_Å": 0.09, "largest_move_of_a_host_atom_Å": 0.79, "the_cell's_moment_μB": 0, "highest_filled_orbital": {"eV": 2.91, "percent_on_the_guest": 33}, "lowest_empty_orbital": {"eV": 6.02, "percent_on_the_guest": 8}}}}, "DD-RSH-CAM": {"moments_and_shares": "Hirshfeld's and Voronoi's, in our DFT code", "nearest_atoms_of_the_replaced_atom_Å": {"N": [2.02, 2.02, 2.03, 2.07]}, "by_charge": {"+1": {"is_settled": false, "nearest_atoms_Å": {"N": [1.86, 1.86, 1.86, 1.88]}, "guest_off_its_site_Å": 0.05, "largest_move_of_a_host_atom_Å": 0.19, "the_cell's_moment_μB": 0, "highest_filled_orbital": {"eV": -0.07, "percent_on_the_guest": 0}, "lowest_empty_orbital": {"eV": 6.89, "percent_on_the_guest": 3}}, "-1": {"is_settled": false, "nearest_atoms_Å": {"N": [1.96, 1.96, 1.97, 2.8]}, "guest_off_its_site_Å": 0.06, "largest_move_of_a_host_atom_Å": 0.8, "the_cell's_moment_μB": 0, "highest_filled_orbital": {"eV": 3.1, "percent_on_the_guest": 35}, "lowest_empty_orbital": {"eV": 6.86, "percent_on_the_guest": 7}}}}}, "structure": {"host": {"relaxed_in": "r²SCAN", "relaxed_by": "our DFT code", "cell": {"a": 10.037, "b": 6.322, "c": 7.426, "beta": 132.42}, "sites": [["Sc", "2a", 0, 0, 0], ["Al", "2a", 0.0914, 0, 0.6677], ["Al", "2a", 0.5068, 0, 0.0055], ["Al", "2a", 0.5827, 0, 0.6645], ["Al", "4b", 0.2545, 0.253, 0.5017], ["Al", "4b", 0.3413, 0.2476, 0.1728], ["N", "2a", 0.2063, 0, 1.0004], ["N", "2a", 0.2828, 0, 0.6684], ["N", "2a", 0.7005, 0, 0.0034], ["N", "2a", 0.7621, 0, 0.6476], ["N", "4b", 0.0329, 0.2643, 0.1804], ["N", "4b", 0.4455, 0.2523, 0.5034]], "starting_structure": "an ordered model of a disordered alloy, made by putting other elements into a structure from the Materials Project or the Crystallography Open Database and relaxing it with the learned potential PET-OMat"}, "defect_in_r²SCAN": {"supercell_vectors_Å": [[-5.012, 6.322, 5.48], [5.012, 6.322, -5.48], [-5.026, 6.322, -5.484]], "the_16_nearest_atoms_from_the_guest_by_charge_Å": {"+1, not settled": [["N", -0.58, 1.53, 0.9], ["N", -0.58, -1.53, 0.9], ["N", -0.62, 0.0, -1.77], ["N", 1.89, 0.0, 0.0], ["Al", 2.49, 1.58, 0.95], ["Al", 2.49, -1.58, 0.95], ["Al", -2.52, -1.57, 0.92], ["Al", -2.52, 1.56, 0.92], ["N", -3.12, 0.0, 0.01], ["Al", 2.52, 0.0, -1.84], ["Al", 0.0, 1.57, -2.7], ["Al", 0.0, -1.58, -2.71], ["Al", -2.57, 0.0, -1.81], ["Al", 0.0, 3.14, 0.0], ["Al", 0.0, -3.15, 0.0], ["Al", 0.0, 1.56, 2.74]], "0, not settled": [["N", -0.73, 1.44, 1.12], ["N", -0.61, -1.62, 0.95], ["N", -0.78, -0.24, -1.8], ["N", 2.0, -0.21, 0.12], ["Al", -0.07, 1.37, -2.57], ["Al", -0.06, 2.93, 0.11], ["Al", 2.45, 1.39, 1.04], ["Al", 2.48, -0.17, -1.73], ["Al", -2.61, 1.41, 1.04], ["Al", -0.08, -1.76, -2.64], ["Al", -2.66, -0.18, -1.73], ["N", -3.19, -0.15, 0.1], ["Al", -0.08, 1.42, 2.87], ["Al", 2.46, -1.76, 1.06], ["Al", -2.54, -1.7, 1.0], ["Al", -0.06, -3.27, 0.09]], "-1, not settled": [["N", -0.76, -1.57, 0.95], ["N", -0.74, 1.58, 0.95], ["N", -0.79, 0.01, -1.83], ["N", 2.75, 0.02, -0.02], ["Al", -0.06, -3.08, 0.03], ["Al", -0.07, -1.52, -2.68], ["Al", -0.06, 3.09, 0.03], ["Al", -0.07, 1.55, -2.68], ["Al", -0.06, -1.56, 2.71], ["Al", -0.06, 1.58, 2.71], ["Al", 2.56, -1.55, 0.94], ["Al", 2.57, 1.58, 0.94], ["Al", 2.58, 0.01, -1.84], ["Al", -2.64, -1.54, 0.93], ["Al", -2.64, 1.56, 0.92], ["Al", -2.69, 0.01, -1.79]]}}}, "notes": {"on all the methods": ["Charges from +1 to −1 were calculated, in a supercell of 64 atoms whose images lie 9.8 Å apart. There, at one mean-value k-point, away from Γ, VASP relaxed 24 defect structures with PBEsol, and then, with r²SCAN, the best at each charge that the defect held. A relaxation stops, often at its first step in the second functional, once it is predicted to gain under 4 meV more in the first or 8 meV in the second (16 after its first step), and that gain is counted. One that runs out of steps may have up to 50 meV left. The size correction (after Kumagai and Oba) uses a static permittivity of 8.4 to 10.1 by axis. Of the structures in PBEsol, 8 began from random distortions, at charges of +1 and −1. Where PBEsol left other forms near the best there, the lowest few were relaxed in r²SCAN too. Last, three in PBEsol began from the best structure of a nearby charge. That stage found no clearly lower state that is counted.", "Only the nearest neighbours are listed, so longer bonds may be left out.", "Every value leaves out spin–orbit coupling, which in r²SCAN hardly changes the host's gap.", "The host was relaxed with its symmetry kept. On a coarser k-mesh that both codes took, VASP's gap with the supercell's PAW files differs from our DFT code's in HSE06 by −0.011 eV (−0.2%), and in DD-RSH-CAM by −0.051 eV (−0.8%). The conduction-band bottom is set by our DFT code's gap, so depths below it from VASP's cells would change by as much against VASP's own.", "DD-RSH-CAM's share of exact exchange comes from the electronic permittivity in r²SCAN, and wasn't made self-consistent. Fitted to the screening in the random-phase approximation on r²SCAN's bands, its inverse range is 1.42 Å⁻¹.", "The search can still miss a lower structure. In 91 settled defects of a random sample, twelve further random starting structures at each charge that they held lowered the least energy at some Fermi level by over 0.1 eV in 11, in r²SCAN's first supercell. The median of those falls was 0.4 eV (17% of the gap), and the largest 1.9 eV. Counting unstable charges too, 27 of 424 states fell by over 0.1 eV. This record's values include no such further random structures.", "To scale any error here, 0.1 eV is 1.9% of this crystal's gap in HSE06. The tests and other runs of ours that the methods' notes cite mostly used earlier builds of the programs."], "on r²SCAN": ["Aligned by the mean electrostatic potential, HSE06's valence-band top lies 0.62 eV below r²SCAN's, and its conduction-band bottom 0.05 eV above r²SCAN's, whose gap is 4.67 eV with the supercell's settings. Unless it is said below, a deep level stays put while those edges move, so its depth changes by that edge's shift.", "With r²SCAN, VASP also relaxed the states that are stable or nearly so in a larger supercell, of 128 atoms whose images lie 11.9 Å apart, and corrected them likewise. That changed their energies by −0.02 eV at +1, −0.04 eV at 0 with the electron trapped and +0.08 eV at −1. The results include those changes, while the structures and the relaxation that follows a capture are the first cell's. Any other charge takes the change of the nearest one that was repeated without a trapped carrier. Counting from the valence-band top, the first cell alone gave (+1/0) at 4.80 eV; (0/−1) unsettled at 5.02 eV. Not all of that is settled.", "The charges' crossing (+1/−1) lies 4.96 eV above the valence-band top.", "At a charge of +1, it has 4 N at 1.88 Å, where Sc had 4 N at 2.02 to 2.07 Å. At a charge of −1, it has 3 N at 1.99 Å, where Sc had 4 N at 2.02 to 2.07 Å (of which 1 N is now 2.75 Å away), and one N atom has moved 0.8 Å away from the defect's site. At a charge of 0 the defect has the localised electron. 32% of its orbital is on one Ge, with 49% in all on three N nearby. The Ge's 4 bonds to N, of 1.88 Å, lengthen by between 0.10 and 0.13 Å. The Ge moves 0.19 Å relative to those neighbours.", "These energies put the crystal 84 meV per atom above its competing phases of other formulas, so it is taken as level with them, which narrows the chemical potentials' range or fixes them.", "The following capture's numbers are only for information, and aren't settled, since the energy of one of its two charges isn't. At a charge of 0 the defect can capture a hole from the valence-band top, which frees 4.78 eV. The atoms then move, by 2.3 amu^½ Å in mass-weighted distance, and give 1.49 eV to phonons, so the emission peaks at 3.28 eV. Of that relaxation, 0.24 eV is the correction for the cell's size, mostly for the ions' polarisation beyond it. The motion and its forces are only those within the cell. By the forces that set off that motion, the phonons' mean energy is 70 meV, and so the Huang–Rhys factor is 21. That makes the band 0.76 eV wide at half its height in the cold, and 0.81 eV at 300 K. The two states' parabolas cross 1.8 eV up, which is the classical barrier to capture without light. Any error in HSE06's gap passes into these energies.", "At a charge of 0 the electron is loosely trapped. In our tests such ones came out up to 1.1 eV deeper than in HSE06, so that charge's energy and levels aren't settled.", "These numbers aren't settled, and are only for information. The charges that came out stable are +1, 0 and −1. With the Fermi level at the valence-band top, the formation energy came out at 1.13 eV at a charge of 0. A localised carrier's energy is from an orbital of the distorted cell without it, and moves with its band edge from r²SCAN to HSE06. Counted from the valence-band top, the runs put the level (+1/0) at 4.78 eV and the level (0/−1) at 5.15 eV.", "N₂ is taken as no richer than at 1000 K and 1 bar, and all else is at 0 K. With the Fermi level less than 3.65 eV above the valence-band top its energy is below zero, so it would form until it had pushed the Fermi level back. No growth is in equilibrium with so unstable a crystal. ", "HSE06 often makes so wide a gap too narrow, by a few tenths of an eV or, in the widest, by over 2 eV, so levels may lie further from one edge or both than is given, and one just inside the true gap may be missed. The edges' error also passes into the formation energies of charged states, and of those with a shallow or localised carrier.", "The chemical potentials rest on energies at 0 K in r²SCAN, by our DFT code, of the elements, the host and any competing phases, each relaxed within its symmetry and searched for lower magnetic states in small cells. Those phases were picked from lists of known and predicted crystals by earlier calculations and learned potentials' estimates, so one may have been missed. Unmeasured cells that seem to be only the host with a little of the guest weren't counted."], "on HSE06": ["Our DFT code then relaxed the perfect cell and four of the defect's structures in HSE06, on the same lattice. The perfect cell's atoms moved by up to 0.01 Å, which gained 0.01 eV, and the defect's structures were given the same moves beforehand. The valence-band top and the gap of 5.35 eV are HSE06's by our DFT code for the crystal's own cell, whose atoms were relaxed likewise, but on a k-mesh and with its symmetry kept. That hardly changed the gap.", "At each structure's end our DFT code searched for a lower electronic state, with the net spin free. The atoms were held in that search, so it can miss a state that is lower only once they have moved. For the states that count it found none more than 0.03 eV lower.", "With r²SCAN, VASP also relaxed the states that are stable or nearly so in a larger supercell, of 128 atoms whose images lie 11.9 Å apart, and corrected them likewise. That changed their energies by −0.02 eV at +1, −0.04 eV at 0 and +0.08 eV at −1. HSE06 wasn't run in that cell, and its energies at those charges are given the same changes. Any other charge takes the change of the nearest one that was repeated without a trapped carrier. Where its own electron is spread and not trapped, that state takes the change of the one without it.", "As the Fermi level rises through the gap, the defect's charge seems to go from +1 to −1. (+1/−1) isn't settled: at a charge of 0, the study in r²SCAN, with self-interaction taken out, traps its electron, and the hybrid binds it less than that study does, and by under 0.6 eV if at all, starting from a structure from that study. Whatever that state's energy, the charges +1 and −1 cross 4.96 eV above the valence-band top and 0.39 eV below the conduction-band bottom, so the donor level is at least that deep. The charge of −1 may not be stable at all, since the state at a charge of 0 may lie lower.", "Counting from the valence-band top, the study from r²SCAN's energies, in the same gap, has (+1/0) at 4.78 eV; (0/−1) unsettled at 5.15 eV. That study's energy at a charge of 0 isn't plain r²SCAN's, whose self-interaction tends to spread a carrier. The trapped electron's energy is taken from its orbital, as calculated in the same structure without that carrier. Not all of that study's levels are settled.", "At a charge of +1, it has 4 N at 1.86 Å, where Sc had 4 N at 2.02 to 2.06 Å. At a charge of −1, it has 3 N at 1.98 Å, where Sc had 4 N at 2.02 to 2.06 Å (of which 1 N is now 2.77 Å away), and one N atom has moved 0.8 Å away from the defect's site.", "The defect's own relaxation in HSE06 gained 0.00 eV at +1 and 0.01 eV at −1. With self-interaction taken out, the study in r²SCAN traps an electron 0.57 eV from the conduction-band bottom, at a charge of 0. Methods can differ by half an eV or more on such a carrier, even on one structure.", "These further numbers aren't settled. A state at a charge of 0 isn't counted, since a carrier is bound less than in r²SCAN with its self-interaction taken out. If it is counted, then by HSE06's own states, at +1, 0 and −1, (+1/0) lies 0.01 eV inside the conduction band.", "HSE06 often makes so wide a gap too narrow, by a few tenths of an eV or, in the widest, by over 2 eV, so levels may lie further from one edge or both than is given, and one just inside the true gap may be missed."], "on DD-RSH-CAM": ["Our DFT code then relaxed the perfect cell and four of the defect's structures in DD-RSH-CAM, on the same lattice. The perfect cell's atoms moved by up to 0.01 Å, which gained 0.01 eV, and the defect's structures were given the same moves beforehand. The valence-band top and the gap of 6.00 eV are DD-RSH-CAM's by our DFT code for the crystal's own cell, whose atoms were relaxed likewise, but on a k-mesh and with its symmetry kept. That hardly changed the gap. DD-RSH-CAM's share of exact exchange falls from 100% at short range to 22% at long range, which is the inverse of the crystal's electronic permittivity, and is half way between at 0.3 Å.", "At each structure's end our DFT code searched for a lower electronic state, with the net spin free. The atoms were held in that search, so it can miss a state that is lower only once they have moved. For the states that count it found none more than 0.03 eV lower.", "With r²SCAN, VASP also relaxed the states that are stable or nearly so in a larger supercell, of 128 atoms whose images lie 11.9 Å apart, and corrected them likewise. That changed their energies by −0.02 eV at +1, −0.04 eV at 0 and +0.08 eV at −1. DD-RSH-CAM wasn't run in that cell, and its energies at those charges are given the same changes. Any other charge takes the change of the nearest one that was repeated without a trapped carrier. Where its own electron is spread and not trapped, that state takes the change of the one without it.", "As the Fermi level rises through the gap, the defect's charge seems to go from +1 to −1. (+1/−1) isn't settled: at a charge of 0, the study in r²SCAN, with self-interaction taken out, traps its electron, and the hybrid binds it less than that study does, and by under 0.6 eV if at all, starting from a structure from that study. Whatever that state's energy, the charges +1 and −1 cross 5.57 eV above the valence-band top and 0.43 eV below the conduction-band bottom, so the donor level is at least that deep. The charge of −1 may not be stable at all, since the state at a charge of 0 may lie lower.", "Counting from the valence-band top, the study from r²SCAN's energies, in HSE06's gap of 5.3 eV, has (+1/0) at 4.78 eV; (0/−1) unsettled at 5.15 eV. That puts (+1/0) 0.57 eV below HSE06's conduction-band bottom. That study's energy at a charge of 0 isn't plain r²SCAN's, whose self-interaction tends to spread a carrier. The trapped electron's energy is taken from its orbital, as calculated in the same structure without that carrier. Not all of that study's levels are settled.", "At a charge of +1, it has 4 N at 1.86 Å, where Sc had 4 N at 2.02 to 2.06 Å. At a charge of −1, it has 3 N at 1.97 Å, where Sc had 4 N at 2.02 to 2.06 Å (of which 1 N is now 2.80 Å away), and one N atom has moved 0.8 Å away from the defect's site.", "The defect's own relaxation in DD-RSH-CAM gained 0.00 eV at +1 and 0.02 eV at −1. With self-interaction taken out, the study in r²SCAN traps an electron 0.57 eV from the conduction-band bottom, at a charge of 0. Methods can differ by half an eV or more on such a carrier, even on one structure.", "These further numbers aren't settled. A state at a charge of 0 isn't counted, since a carrier is bound less than in r²SCAN with its self-interaction taken out. If it is counted, then by DD-RSH-CAM's own states, at +1, 0 and −1, the metastable (+1/0) lies 0.06 eV below the conduction-band bottom."]}, "run_times": ["HSE06 single point, with a search for lower states, in our DFT code (64 atoms): 113 s on 8 vCPUs (AMD EPYC).", "HSE06 relaxation, with a search for lower states, in our DFT code, 5 runs (64 atoms): 65 to 709 s each on 8 vCPUs (AMD EPYC, Intel Xeon).", "HSE06 band edges of the host in our DFT code (16 atoms): 15 s on 16 vCPUs (AMD EPYC).", "HSE06 relaxation of the host's own cell in our DFT code (16 atoms): 73 s on 8 vCPUs (Intel Xeon).", "HSE06 band edges of the host in our DFT code (16 atoms): 43 s on 8 vCPUs (AMD EPYC).", "DD-RSH-CAM single point, with a search for lower states, in our DFT code (64 atoms): 198 s on 8 vCPUs (AMD EPYC).", "DD-RSH-CAM relaxation, with a search for lower states, in our DFT code, 5 runs (64 atoms): 95 to 821 s each on 8 vCPUs (AMD EPYC, Intel Xeon).", "DD-RSH-CAM band edges of the host in our DFT code (16 atoms): 23 s on 16 vCPUs (AMD EPYC).", "DD-RSH-CAM relaxation of the host's own cell in our DFT code (16 atoms): 127 s on 8 vCPUs (Intel Xeon).", "DD-RSH-CAM band edges of the host in our DFT code (16 atoms): 192 s on 8 vCPUs (Intel Xeon).", "HSE06 single point of a reference in our DFT code, 2 runs (2 atoms): 21 to 32 s each on 8 vCPUs (AMD EPYC).", "r²SCAN single point, with a search for lower states, in our DFT code, 4 runs (64 atoms): 20 to 63 s each on 8 vCPUs (AMD EPYC, Intel Xeon).", "r²SCAN single point of a reference in our DFT code, 2 runs (2 atoms): 3 to 8 s each on 8 vCPUs (AMD EPYC)."]}